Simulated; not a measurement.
{"material": "amorphous SiO₂/largely crystalline HfO₂ with an oxide layer of 75% B and 25% Ti", "family": "dipole layers between amorphous silica and largely crystalline hafnia", "design": {"dopant": "B", "codopant": "Ti", "share": 25}, "added_cations_1e14_per_cm2": {"B": 5.44, "Ti": 1.81}, "method": "Learned potentials made this structure. NEP89 quenched the two films, and PET-MAD relaxed them, and then, with every mass set to 25 u, melted the middle of the stack at 5000 K, held it at 3200 K for 4.5 ps, cooled it to 1400 K in 9 ps and then to 100 K, and relaxed it. r²SCAN at 500 eV (PAW, Γ point, dipole correction) then relaxed it for up to 12 steps, towards 0.12 eV/Å. Atoms tagged 0 stayed where the potentials put them, and those tagged 2 moved as one body. The undoped stacks' and crystalline oxides' values were calculated beforehand in the DFT code, with the same PAW files. A threshold shift is the vacuum step of a blank, which is the same stack with a layer of HfO₂, less this stack's.", "check_against_measurements": "This method missed its check: for six elements, differences between mean shifts were 0.32 V off, where 0.25 was allowed and predicting no change gives 0.44. That supports a large change's direction, and not its size. The other quantities are unchecked. No measured shift was compared for B. Measured with Ti alone, in other stacks: about +0.25 V for 1 nm of its oxide (Maeng et al., Applied Physics Letters 96, 082905, 2010).", "limits": "There is no silicon channel, gate metal or fixed charge, and the layer was put at the interface by hand. The potentials have no explicit long-range electrostatics. PET-MAD's energies favour large dipoles more than r²SCAN's do, so it probably exaggerates differences between layers. The slab's free faces can set its gap. The melt's height is fixed by an assumed volume for each oxide, which the added thickness mostly repeats.", "note": "This is one small glass. Its step scatters from glass to glass by 0.6 to 1.2 V, depending on the layer, so only the mean of many is a prediction. A state's shares are as the DFT code divides it among the atoms, and another division would give other shares.", "zero_of_the_shifts": "The blank only adds HfO₂ to HfO₂, which should shift nothing, yet its vacuum step lies 0.26 ± 0.05 V from that of the stack with no layer, for an unknown cause. So the zero of these shifts is unsure by about that much, and those from the blank were mostly more negative than the measured ones. This layer's mean shift is negative from the blank and positive from the stack with no layer, so the calculation doesn't show which way it moves a threshold.", "threshold_shift_of_all_cells_V": {"mean": -0.088, "standard_error": 0.072, "cells": 128, "mean_from_the_stack_with_no_layer": 0.177}, "r2SCAN": {"vacuum_step_hafnia_less_silica_eV": -2.912, "slab_gap_eV": 3.56, "highest_filled_state_shares": {"O": 0.93, "Si": 0.01, "Hf": 0.03, "B": 0.02, "Ti": 0.02}, "lowest_empty_state_shares": {"O": 0.4, "Si": 0.0, "Hf": 0.6, "B": 0.0, "Ti": 0.0}, "threshold_shift_V": 0.913, "largest_force_left_eV_per_angstrom": 0.113, "dopants": {"B": {"effective_coordination_number": 2.93, "oxygen_bond_angstrom": 1.369, "share_of_its_oxygens_on_Si": 0.06, "share_of_its_oxygens_on_Hf": 0.56}, "Ti": {"effective_coordination_number": 3.89, "oxygen_bond_angstrom": 1.821, "share_of_its_oxygens_on_Si": 0.25, "share_of_its_oxygens_on_Hf": 0.25}}, "Si_O_Si_bridges": 46, "oxygens_on_one_Si": 4, "O_O_bonds": 0}, "HSE06_on_that_structure": {"vacuum_step_hafnia_less_silica_eV": -3.043, "slab_gap_eV": 4.594}, "structure_from_the_learned_potentials": {"cell_angstrom": [10.5, 10.5, 29.0], "elements": "O O O O Si O O Si O O O Si O O Si O O Si O O O O O O O O O O Si O Si O Si O O Si O Si O O O O Si O Si O O Si O O Si Si Si O O Si O O O O O Si Si O Si Si O Si Si Si O O O O O O O O O O O Hf Hf O Hf Hf O O O O O O O O O O O O O Hf O Hf O Hf O O O Hf O O O O Hf O O O O O Hf O Hf O Hf Hf Hf Hf Hf Hf Hf Hf O O O Hf Hf O O Hf O O O Hf O Hf O O B O B O B O Ti O O Ti B O B B O O O O O", "tags": "101111010100111100110011010010011000100010010101010101110000000101001001112111112221212111222121222222121211122211112212112111112122122222221112111111111111111111111", "positions_angstrom": [[1.341, 1.975, 10.035], [8.316, 8.392, 5.583], [4.87, 4.591, 12.288], [1.808, 0.426, 12.041], [2.472, 1.641, 11.176], [8.25, 4.902, 12.23], [6.318, 6.711, 5.404], [4.327, 3.191, 12.91], [1.421, 1.264, 5.658], [6.278, 0.805, 10.378], [6.534, 1.057, 6.083], [5.37, 5.598, 6.096], [4.464, 9.296, 10.42], [4.313, 5.048, 9.674], [8.47, 9.083, 11.684], [10.119, 3.361, 12.968], [9.181, 1.003, 5.724], [1.27, 0.757, 8.955], [7.462, 10.008, 12.539], [6.185, 3.434, 10.431], [0.269, 9.429, 5.859], [5.67, 9.144, 5.891], [8.245, 7.556, 12.203], [3.221, 7.383, 9.288], [2.613, 5.385, 7.699], [6.504, 6.08, 10.743], [7.86, 4.992, 8.26], [8.038, 2.604, 7.441], [5.456, 4.851, 10.787], [3.978, 0.631, 5.859], [2.709, 4.539, 6.315], [9.075, 6.262, 10.102], [3.481, 8.047, 10.76], [3.137, 3.019, 6.612], [5.168, 0.045, 8.156], [8.206, 8.943, 8.483], [1.069, 9.882, 9.741], [0.126, 0.5, 6.242], [1.202, 4.577, 5.723], [2.591, 0.856, 8.028], [2.925, 2.829, 12.141], [9.595, 8.329, 7.904], [6.825, 8.054, 6.166], [4.146, 7.081, 11.822], [2.78, 1.459, 6.527], [3.775, 1.229, 10.302], [8.992, 4.563, 5.921], [8.006, 6.233, 11.34], [10.44, 6.802, 5.93], [5.476, 2.059, 12.61], [10.389, 5.257, 6.403], [1.058, 9.646, 11.356], [3.793, 6.082, 8.54], [10.053, 9.461, 11.891], [9.474, 3.747, 10.2], [6.51, 2.102, 11.308], [3.939, 5.173, 5.427], [8.042, 10.459, 7.918], [7.034, 8.044, 7.794], [0.086, 0.824, 7.854], [4.993, 6.322, 7.496], [9.786, 8.22, 6.289], [7.77, 4.099, 6.911], [8.152, 9.045, 10.079], [9.235, 4.966, 9.13], [4.905, 0.195, 9.761], [6.305, 4.276, 6.252], [5.329, 0.082, 6.533], [9.03, 3.536, 11.782], [7.97, 1.132, 6.806], [10.423, 5.112, 8.038], [2.048, 8.385, 11.503], [10.118, 5.633, 15.253], [7.172, 10.301, 19.227], [5.802, 7.012, 23.542], [2.189, 1.707, 17.94], [10.257, 9.0, 17.745], [2.037, 7.158, 19.243], [9.986, 3.652, 19.751], [7.162, 8.486, 14.787], [8.565, 1.76, 21.779], [1.845, 8.757, 23.168], [4.431, 0.009, 22.069], [4.642, 8.823, 18.017], [9.679, 3.511, 22.068], [3.337, 3.354, 18.337], [5.843, 5.255, 21.586], [2.806, 5.464, 14.059], [1.97, 3.495, 19.764], [7.175, 6.691, 16.216], [8.244, 7.007, 23.594], [2.993, 0.008, 23.592], [3.316, 5.259, 21.78], [5.994, 6.459, 14.2], [0.552, 7.01, 23.54], [4.736, 3.602, 19.794], [5.802, 3.508, 23.543], [0.595, 8.757, 21.583], [2.993, 3.508, 23.596], [1.844, 5.258, 23.168], [8.244, 0.008, 23.592], [7.097, 8.757, 23.169], [4.705, 6.894, 19.931], [1.845, 1.756, 23.168], [7.206, 7.068, 19.426], [0.593, 5.259, 21.582], [7.356, 1.709, 17.479], [3.433, 0.018, 18.314], [10.133, 6.992, 19.984], [3.316, 1.76, 21.779], [8.567, 8.758, 21.779], [8.564, 5.259, 21.778], [4.156, 6.991, 13.828], [7.293, 3.342, 19.539], [10.282, 5.28, 17.647], [3.658, 7.309, 15.787], [8.244, 3.51, 23.596], [5.843, 1.75, 21.586], [5.963, 8.574, 19.539], [0.592, 1.749, 21.584], [8.829, 3.484, 17.972], [9.95, 10.444, 19.958], [7.096, 1.756, 23.17], [0.777, 8.686, 19.593], [8.849, 0.033, 18.11], [6.238, 5.314, 19.52], [6.128, 1.698, 19.344], [3.529, 7.054, 17.642], [4.43, 3.51, 22.072], [0.912, 5.383, 19.413], [2.993, 7.008, 23.593], [5.844, 8.756, 21.586], [4.687, 0.048, 19.954], [9.681, 0.009, 22.067], [7.096, 5.258, 23.17], [3.316, 8.758, 21.779], [0.553, 3.51, 23.538], [4.431, 7.01, 22.069], [5.803, 0.009, 23.542], [0.552, 0.009, 23.54], [6.285, 0.773, 15.382], [0.838, 1.733, 19.509], [2.074, 8.989, 17.381], [9.681, 7.009, 22.067], [8.041, 2.244, 11.809], [9.303, 3.204, 16.009], [10.498, 6.036, 16.472], [5.328, 5.811, 17.602], [6.766, 7.218, 15.01], [4.773, 9.057, 13.768], [0.849, 8.44, 17.067], [9.925, 1.696, 18.099], [10.366, 3.872, 14.744], [0.764, 7.205, 16.535], [1.633, 3.666, 15.158], [6.302, 9.87, 14.016], [2.749, 4.228, 14.559], [3.889, 3.384, 14.457], [7.289, 0.876, 16.255], [6.612, 5.816, 17.038], [1.995, 10.413, 19.709], [2.639, 5.144, 17.871], [4.666, 1.691, 17.971], [8.367, 0.026, 16.214], [7.404, 4.928, 17.698]]}, "structure_after_r2SCAN": {"cell_angstrom": [10.5, 10.5, 29.0], "elements": "O O O O Si O O Si O O O Si O O Si O O Si O O O O O O O O O O Si O Si O Si O O Si O Si O O O O Si O Si O O Si O O Si Si Si O O Si O O O O O Si Si O Si Si O Si Si Si O O O O O O O O O O O Hf Hf O Hf Hf O O O O O O O O O O O O O Hf O Hf O Hf O O O Hf O O O O Hf O O O O O Hf O Hf O Hf Hf Hf Hf Hf Hf Hf Hf O O O Hf Hf O O Hf O O O Hf O Hf O O B O B O B O Ti O O Ti B O B B O O O O O", "tags": "101111010100111100110011010010011000100010010101010101110000000101001001112111112221212111222121222222121211122211112212112111112122122222221112111111111111111111111", "positions_angstrom": [[1.385, 1.954, 10.068], [8.316, 8.392, 5.583], [4.925, 4.571, 12.259], [1.883, 0.387, 12.049], [2.534, 1.608, 11.185], [8.419, 4.783, 12.23], [6.318, 6.711, 5.404], [4.473, 3.125, 12.883], [1.421, 1.264, 5.658], [6.342, 0.742, 10.36], [6.534, 1.057, 6.083], [5.37, 5.598, 6.096], [4.513, 9.28, 10.439], [4.364, 5.046, 9.661], [8.574, 8.982, 11.67], [10.349, 3.18, 12.75], [9.181, 1.003, 5.724], [1.27, 0.757, 8.955], [7.566, 9.845, 12.59], [6.241, 3.388, 10.405], [0.269, 9.429, 5.859], [5.67, 9.144, 5.891], [8.394, 7.462, 12.222], [3.238, 7.386, 9.284], [2.613, 5.385, 7.699], [6.607, 6.007, 10.786], [7.86, 4.992, 8.26], [8.038, 2.604, 7.441], [5.525, 4.815, 10.738], [3.978, 0.631, 5.859], [2.709, 4.539, 6.315], [9.141, 6.225, 10.132], [3.533, 8.027, 10.752], [3.137, 3.019, 6.612], [5.168, 0.045, 8.156], [8.206, 8.943, 8.483], [1.105, 9.877, 9.745], [0.126, 0.5, 6.242], [1.202, 4.577, 5.723], [2.591, 0.856, 8.028], [3.04, 2.75, 12.196], [9.595, 8.329, 7.904], [6.825, 8.054, 6.166], [4.23, 7.021, 11.755], [2.78, 1.459, 6.527], [3.836, 1.221, 10.303], [8.992, 4.563, 5.921], [8.107, 6.134, 11.387], [10.44, 6.802, 5.93], [5.629, 2.038, 12.581], [10.389, 5.257, 6.403], [1.131, 9.614, 11.349], [3.793, 6.082, 8.54], [10.131, 9.417, 11.893], [9.506, 3.687, 10.109], [6.612, 2.048, 11.256], [3.939, 5.173, 5.427], [8.042, 10.459, 7.918], [7.034, 8.044, 7.794], [0.086, 0.824, 7.854], [4.993, 6.322, 7.496], [9.786, 8.22, 6.289], [7.77, 4.099, 6.911], [8.191, 8.999, 10.09], [9.235, 4.966, 9.13], [4.944, 0.171, 9.756], [6.305, 4.276, 6.252], [5.329, 0.082, 6.533], [9.157, 3.428, 11.685], [7.97, 1.132, 6.806], [10.423, 5.112, 8.038], [2.117, 8.358, 11.505], [10.455, 5.293, 15.222], [8.018, 9.734, 18.989], [6.69, 6.435, 23.323], [3.001, 1.145, 17.73], [10.99, 8.444, 17.472], [2.88, 6.574, 19.159], [10.845, 3.038, 19.571], [7.468, 8.052, 14.881], [9.452, 1.184, 21.56], [2.732, 8.181, 22.949], [5.319, -0.568, 21.85], [5.436, 8.246, 17.84], [10.566, 2.934, 21.85], [4.157, 2.789, 18.143], [6.73, 4.678, 21.367], [2.918, 5.322, 14.009], [2.828, 2.894, 19.587], [7.67, 5.942, 15.809], [9.132, 6.43, 23.375], [3.88, -0.569, 23.374], [4.203, 4.682, 21.562], [6.411, 6.153, 13.844], [1.439, 6.434, 23.321], [5.585, 3.014, 19.599], [6.69, 2.931, 23.325], [1.482, 8.18, 21.364], [3.88, 2.931, 23.377], [2.732, 4.681, 22.949], [9.131, -0.569, 23.373], [7.984, 8.18, 22.95], [5.567, 6.328, 19.721], [2.732, 1.179, 22.949], [8.04, 6.514, 19.147], [1.48, 4.682, 21.363], [8.103, 1.238, 17.354], [4.256, -0.551, 18.129], [10.96, 6.432, 19.759], [4.203, 1.183, 21.561], [9.454, 8.181, 21.56], [9.452, 4.682, 21.559], [4.512, 6.618, 13.679], [8.141, 2.829, 19.387], [11.008, 4.665, 17.493], [4.377, 6.683, 15.722], [9.131, 2.933, 23.377], [6.73, 1.173, 21.367], [6.82, 8.034, 19.31], [1.48, 1.173, 21.365], [9.591, 2.937, 17.78], [10.79, 9.886, 19.714], [7.983, 1.18, 22.951], [1.594, 8.12, 19.355], [9.663, -0.52, 17.826], [7.088, 4.761, 19.295], [6.943, 1.174, 19.164], [4.33, 6.443, 17.564], [5.317, 2.933, 21.853], [1.742, 4.792, 19.207], [3.88, 6.431, 23.375], [6.731, 8.179, 21.367], [5.55, -0.527, 19.748], [10.569, -0.568, 21.848], [7.983, 4.681, 22.951], [4.203, 8.182, 21.56], [1.44, 2.933, 23.319], [5.318, 6.433, 21.85], [6.69, -0.567, 23.323], [1.439, -0.568, 23.321], [6.802, 0.345, 15.431], [1.642, 1.171, 19.272], [2.806, 8.379, 17.281], [10.568, 6.432, 21.848], [8.152, 2.151, 11.728], [9.759, 2.707, 15.777], [11.109, 5.508, 16.365], [6.029, 5.105, 17.437], [7.156, 6.733, 14.802], [5.031, 8.692, 13.885], [1.603, 7.835, 16.88], [10.722, 1.154, 17.834], [10.664, 3.58, 14.539], [1.518, 6.568, 16.45], [1.9, 3.393, 15.035], [6.6, 9.446, 14.116], [2.969, 4.094, 14.521], [4.182, 3.344, 14.461], [7.933, 0.425, 16.141], [7.268, 5.139, 16.764], [2.841, 9.847, 19.522], [3.352, 4.56, 17.727], [5.465, 1.122, 17.816], [9.006, -0.412, 15.982], [8.157, 4.359, 17.449]]}, "run_times": ["melt and quench of 2 cells with the learned potential PET-MAD, 64 runs (165 atoms): 2,406 to 5,073 s each on 4 vCPUs (AMD EPYC, Intel Xeon).", "r²SCAN relaxation, 128 runs (165 atoms): 118 to 1,093 s each on 16 vCPUs (AMD EPYC, Intel Xeon).", "HSE06 single point, 4 runs (165 atoms): 463 to 652 s each on 16 vCPUs (AMD EPYC, Intel Xeon)."]}